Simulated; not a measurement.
{"formula": "MgTa3Ru4", "space_group": "I4/mmm", "property": "electron–phonon coupling and superconductivity", "method": {"name": "Harmonic phonons and their coupling to the electrons by linear response in PBEsol, with spin–orbit coupling, and then the isotropic Eliashberg equations, with an assumed μ* of 0.13, the conventional value (arXiv:cond-mat/9604124), which we take at the phonons' root mean square energy", "program": "dft", "known_error": "In our tests on 11 heavy superconductors it gave 0.4 to 3.4 times the measured transition temperatures, and typically 0.8 times."}, "notes": ["The mesh of phonons stands for a supercell 11 Å wide. The electrons' smearing of 0.4 eV, with which the phonons were calculated, can hide a weak charge-density wave. For the sums over the Fermi surface, the phonons and their coupling were interpolated onto a much denser mesh.", "Our own script gets the gap at 0 K, which is Δ and not 2Δ, from the isotropic transition by Mitrović's fit, the coherence length from that gap, and the penetration depth from λ and the plasma energy, as means over directions for a crystal without defects.", "It's in PBEsol since we don't run r²SCAN's linear response with spin–orbit coupling."], "caution": "Some of these results are doubtful; see the notes after them.", "structure": {"cell": {"a": 4.427, "c": 12.519}, "sites": [["Mg", "2a", 0, 0, 0], ["Ta", "2b", 0, 0, 0.5], ["Ta", "4e", 0, 0, 0.2474], ["Ru", "8g", 0, 0.5, 0.1254]], "relaxed_in": "r²SCAN", "starting_structure": "a guess, made by putting other elements into another crystal's structure, and relaxing or resizing it with learned potentials"}, "values": {"electron_phonon_coupling_lambda": 0.41, "lambda_by_the_element_that_moves": {"Mg": 0.01, "Ta": 0.17, "Ru": 0.23}, "three_lowest_branches_share_of_lambda_percent": 18, "most_strongly_coupled_share_of_the_zone_that_gives_half_of_lambda_percent": 43, "superconducting_temperature_K": 0.36, "superconducting_temperature_at_other_mu_star_K": {"0.10": 0.85, "0.16": 0.12}, "superconducting_temperature_anisotropic_K": 0.84, "superconducting_temperature_by_mcmillans_formula_K": 0.41, "superconducting_temperature_by_allen_and_dynes_formula_K": 0.42, "superconducting_gap_meV": 0.056, "london_penetration_depth_nm": 69, "coherence_length_nm": 980, "sommerfeld_coefficient_with_phonon_enhancement_mJ_per_K2_per_mol_of_formula_units": 13, "states_of_both_spins_at_fermi_level_per_eV_per_atom": 0.5, "plasma_energy_eV": 3.4, "root_mean_square_fermi_speed_1e6_m_per_s": 0.36, "coupling_weighted_logarithmic_mean_phonon_energy_meV": 18, "coupling_weighted_root_mean_square_phonon_energy_meV": 19, "lambda_times_mean_square_phonon_energy_meV2": 150, "phonon_energy_below_which_half_of_lambda_lies_meV": 19, "highest_phonon_energy_meV": 42}, "ground_state": {"method": "r²SCAN", "program": "dft", "energy_above_hull_meV_per_atom": 0, "magnetic_order": "none"}, "notes_on_the_results": {"notes": ["The values aren't for the structure given, but for the one to which it relaxes again in PBEsol without spin–orbit coupling, where its volume is 1.4% smaller.", "The anisotropic transition temperature is from equations that let the gap vary over the Fermi surface, and follow the density of states away from the Fermi level. At a quarter of that temperature, the middle 90% of the states at the Fermi level have gaps of 0.044 to 0.160 meV, a spread of 115% of their mean. With a transition under 1 K, that spread is unsure, and isn't among the values.", "With an eighth of the points on the mesh for the Fermi surface, λ comes out within 1%, and the transition within 0.1 K. The full mesh's density of states is within 3% of the converged one. The phonons' own mesh wasn't refined. The phonons were calculated directly at none of the wavevectors that would double the primitive cell, so an instability there could be missed.", "The remaining notes are on the crystal's structure and ground state.", "Learned potentials relaxed some other structures of this formula and put them higher, and DFT didn't calculate them, so one may still be lower."]}, "run_times": {"this_property": ["PBEsol single point, 2 runs (8 atoms): 4 s (75 k-points) and 20 s (800 k-points) on 4 vCPUs (Intel Xeon).", "PBEsol relaxation (8 atoms, 288 k-points, 5 steps): 23 s on 4 vCPUs (Intel Xeon).", "PBEsol+SOC DFPT electron–phonon coupling with its ground state, Boltzmann resistivity and Eliashberg equations (8 atoms, 243 k-points, 9-point q-mesh, 4,608-point fine k- and q-mesh): 91 min on 60 vCPUs (Intel Xeon).", "Together these used 91 vCPU-hours."]}}